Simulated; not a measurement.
{"formula": "MgMnSe2", "space_group": "R3m", "property": "effective masses", "method": {"name": "r²SCAN+rVV10 without spin–orbit coupling or phonons, as the bare bands' conductivity masses, averaged over each edge's carriers at 300 K", "program": "The DFT code and BoltzTraP2 26.3.1", "known_error": "We have no test on magnets, whose masses depend strongly on the functional."}, "notes": ["A carrier's mass is the harmonic mean over directions.", "The distance to the next band is the least at one k-point, among the states within 0.1 eV of the edge.", "The masses are averaged over magnetic domains.", "The moments are held in their order, which a real crystal may have lost at 300 K. Another order, even of nearly the same energy, can halve or double a heavy mass.", "The remaining notes are on the crystal's structure and ground state.", "Without a U, the gap in r²SCAN+rVV10 of a compound with moments on an open d shell can be several times too narrow.", "r²SCAN+rVV10 can choose the wrong magnetic order, or give one to a crystal that really has none."], "caution": "Some of these results are doubtful; see the notes after them.", "structure": {"cell": {"a": 4.156, "c": 20.371}, "sites": [["Mg", "3a", 0, 0, 0], ["Mn", "3a", 0, 0, 0.5], ["Se", "3a", 0, 0, 0.1263], ["Se", "3a", 0, 0, 0.6242]], "relaxed_in": "r²SCAN+rVV10", "starting_structure": "a calculated one from the Alexandria database"}, "values": {"electron_mass_mₑ": 2.0, "electron_masses_by_direction_mₑ": {"in the ab plane": 1.8, "along c": 2.9}, "electron_density_of_states_mass_mₑ": 4.2, "effective_density_of_conduction_states_at_300_K_per_cm3": 2.1e+20, "distance_to_the_next_conduction_band_of_its_spin_eV": 0.08, "hole_mass_mₑ": 1.2, "hole_masses_by_direction_mₑ": {"in the ab plane": 0.82, "along c": 44}, "hole_density_of_states_mass_mₑ": 4.7, "effective_density_of_valence_states_at_300_K_per_cm3": 2.5e+20, "distance_to_the_next_valence_band_of_its_spin_eV": 0.17}, "ground_state": {"method": "r²SCAN+rVV10", "program": "dft", "energy_above_hull_meV_per_atom": 33, "magnetic_order": "antiferromagnetic"}, "notes_on_the_results": {"notes": ["HSE06 puts a band edge in another valley, so the masses may differ from these.", "The magnetic cell is twice as large as the crystal's primitive cell. That folds the bands, so the next band can be the same one, brought from another wavevector.", "The remaining notes are on the crystal's structure and ground state.", "A non-collinear magnetic order, of which none was calculated, is likely to be lower.", "In its magnetic order, a distortion strains the crystal by up to 0.4%, which is averaged out in the structure that is given."]}, "run_times": {"this_property": ["r²SCAN+rVV10 single point with band energies, 5 runs (8 atoms, 192 k-points, spin-polarised): from 16 s (bands at 80 k-points) to 33 s (bands at 287 k-points) on 16 vCPUs (AMD EPYC), summing to 2.3 min.", "BoltzTraP2, band interpolation and Boltzmann transport (8 atoms, 12 bands, 585 irreducible k-points): 11 s on 4 vCPUs (AMD EPYC).", "Together these used 37 vCPU-minutes."]}}